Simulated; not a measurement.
{"formula": "TaW4Mo3", "space_group": "Pmmm", "property": "relaxed structure and formation energy", "method": {"name": "r²SCAN", "program": "dft", "known_error": "On alloys and other crystals with few anions or none in our tests, it missed measured formation enthalpies by 0.05 eV per atom and volumes by 1.5% on average. Its competing phases and elements may have used any of our builds. Put on one zero, their energies agreed within 0.13 meV per atom in nine of ten, but about one magnetic run in fifty ended in another state."}, "notes": ["A learned potential took the relaxation's first steps, and DFT finished it. No distortion of lower symmetry was looked for, except any that an order of spins or orbitals brings, so the crystal may be unstable against one.", "The values with spin–orbit coupling rest on a further run, with no atom moved. All the others leave it out.", "The hull is built from a list of measured and predicted phases of these elements, in the same method. Most of those were relaxed by a learned potential and then loosely by DFT, which in a few left the potential's cell as it was.", "In our tests the cohesive energies of 22 transition metals missed by 0.4 eV per atom on average, and a compound carries its elements' errors in proportion.", "The states at the Fermi level are averaged over about 0.1 eV.", "A label such as W1 counts that element's sites, in the structure's order.", "The formation energy is relative to bcc Ta, bcc W and bcc Mo.", "Our list of phases has no other structure of this formula, so none was compared."], "structure": {"cell": {"a": 3.174, "b": 4.489, "c": 8.992}, "sites": [["Ta", "1a", 0, 0, 0], ["W", "1f", 0.5, 0.5, 0], ["W", "1h", 0.5, 0.5, 0.5], ["W", "2s", 0.5, 0, 0.255], ["Mo", "1c", 0, 0, 0.5], ["Mo", "2r", 0, 0.5, 0.2519]], "relaxed_in": "r²SCAN", "before_relaxation": {"source": "a calculated one from the Alexandria database", "space_group": "Pmmm", "cell": {"a": 3.184, "b": 4.517, "c": 9.038}, "sites": [["Ta", "1a", 0, 0, 0], ["W", "1f", 0.5, 0.5, 0], ["W", "1h", 0.5, 0.5, 0.5], ["W", "2s", 0.5, 0, 0.2546], ["Mo", "1c", 0, 0, 0.5], ["Mo", "2r", 0, 0.5, 0.2519]]}}, "values": {"formation_energy_eV_per_atom": -0.049, "energy_above_hull_meV_per_atom": 28, "cohesive_energy_eV_per_atom": 7.14, "band_gap_eV": 0.0, "states_at_fermi_level_per_eV_per_atom": 0.39, "unenhanced_sommerfeld_coefficient_mJ_per_K2_per_mol_of_atoms": 0.92, "density_g_per_cm3": 15.61, "volume_Å3_per_atom": 16.01, "magnetic_order": "none", "formation_energy_with_spin_orbit_eV_per_atom": -0.043, "band_gap_with_spin_orbit_eV": 0.0, "states_at_fermi_level_with_spin_orbit_per_eV_per_atom": 0.37, "dimensions_of_bonding": 3, "is_polar": false, "nearest_neighbours_Å": {"W–Mo": 2.71, "Ta–W": 2.75}, "neighbours": {"Ta": "8 W (4 at 2.75 and 4 at 2.79 Å), 2 Ta at 3.17 Å and 4 Mo at 3.19 Å", "W1": "4 Ta at 2.75 Å, 4 Mo at 2.77 Å and 6 W (2 at 3.17 and 4 at 3.21 Å)", "W2": "8 Mo (4 at 2.74 and 4 at 2.75 Å) and 6 W (4 at 3.14 and 2 at 3.17 Å)", "W3": "6 Mo (2 at 2.71 and 4 at 2.75 Å), 2 Ta at 2.79 Å and 6 W (2 at 3.14, 2 at 3.17 and 2 at 3.21 Å)", "Mo1": "8 W (4 at 2.71 and 4 at 2.75 Å) and 6 Mo (4 at 3.16 and 2 at 3.17 Å)", "Mo2": "8 W (2 at 2.74, 4 at 2.75 and 2 at 2.77 Å), 4 Mo (2 at 3.16 and 2 at 3.17 Å) and 2 Ta at 3.19 Å"}, "lowest_mixture_of_other_formulas": [{"formula": "Ta2W3Mo4", "space_group": "P-3m1", "share_of_atoms": 0.422, "formation_energy_eV_per_atom": -0.131, "structure_is_from": "Alexandria"}, {"formula": "TaW5Mo6", "space_group": "Immm", "share_of_atoms": 0.375, "formation_energy_eV_per_atom": -0.059, "structure_is_from": "Alexandria"}, {"formula": "W", "share_of_atoms": 0.203}], "energy_above_that_mixture_meV_per_atom": 28}, "notes_on_the_results": {"notes": ["The relaxed crystal is itself among the listed phases, one from Alexandria.", "No lower state came from starting with parallel spins."]}, "run_times": {"relaxation_and_ground_state": ["The learned potential PET-MAD, first guess at the structure, which DFT may not use (8 atoms): 9 s on 4 vCPUs (Intel Xeon).", "r²SCAN single point, 5 runs (8 atoms): from 9 s (252 k-points, light settings) to 20 s (704 k-points) on 4 vCPUs (AMD EPYC), summing to 69 s.", "r²SCAN relaxation (8 atoms, 288 k-points, 5 steps): 8 s on 16 vCPUs (AMD EPYC).", "r²SCAN single point with band energies (8 atoms, 324 k-points, bands at 296 k-points): 9 s on 16 vCPUs (AMD EPYC).", "r²SCAN single point with density of states (8 atoms, 180 k-points, 1,440-point k-mesh for the density of states): 9 s on 16 vCPUs (AMD EPYC).", "r²SCAN+SOC single point with density of states (8 atoms, 180 k-points, 1,440-point k-mesh for the density of states): 24 s on 16 vCPUs (AMD EPYC).", "Together these used 19 vCPU-minutes."]}}